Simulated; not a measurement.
{"molecule": "Ti(NH2)3(NMe2)", "what": "The cross section and rate for the ionisation of triamido(dimethylamido)titanium by electrons, with its polarisability, in the gas", "formula": "C2H12N4Ti", "ligands": {"NH2": "amido", "NMe2": "dimethylamido"}, "about": "Each species is calculated as one molecule in vacuum, in its lowest form found. Molecules are chosen to fill series, and some have never been made.", "series": ["The ions of M(NH2)3(NMe2), in the gas", "The ions of Ti(NMe2)X3, in the gas", "The ions of Ti(NH2)3X, in the gas", "The ions of Ti(NH2)ₙ(NMe2), in the gas", "The ions of Ti(NH2)₄₋ₙ(NMe2)ₙ, in the gas"], "method": {"structure": "The lowest form found of the neutral, a singlet, from starts that the learned potential OrbMol-v2 proposed. It was relaxed in ωB97X-D3(BJ), in PySCF.", "cross_section": "The binary-encounter-Bethe (BEB) model of Kim and Rudd (Phys. Rev. A 50, 3954), a formula with no fitted constant, on the binding and kinetic energies of Hartree–Fock orbitals from PySCF 2.15.1. Those are in def2-TZVP. The level with the largest share (99%) of the orbital that ωB97X-D3(BJ)'s ion lacks is moved to ωB97M-V's vertical ionisation energy, as is any that lies above that, and the others keep Hartree–Fock's energies, which are often too deep. The rates depend strongly on those levels, so they're rougher than the peak. It's the total over all the ions that a collision gives, but leaves out excitation followed by autoionisation. Orbitals of like energies are listed together. Atoms beyond Ne have that basis uncontracted, and SBKJC core potentials, after Huo and Kim (Chem. Phys. Lett. 319, 576). Ionisation from those cores is left out.", "on_G₀W₀'s_levels": "The same sum, on ωB97X-D3(BJ)'s orbitals in that basis, with their binding energies from PySCF's G₀W₀ (density-fitted, by analytic continuation), and with no level moved. Each estimates a band of the photoelectron spectrum, without spin–orbit coupling, though beyond about 20 eV a real band often breaks up into satellites. Levels that DFT puts deeper than 40 eV only keep DFT's energies, and are marked so. A level's make-up is Löwdin's, in the free atoms' orbitals.", "dipole_and_polarisability": "ωB97M-V without its VV10 term, in PySCF, with all electrons in x2c-TZVPPall and diffuse functions. The polarisability is the electronic part alone, from the dipole in small static fields."}, "checks_against_measurements": ["On 1 measured peak cross section of a transition metal's compound, BEB on Hartree–Fock's levels is off by 0.30 Å² (2.0%), but that is too few to judge. BEB on G₀W₀'s levels is off by 9.7%.", "The rates, and the cross sections away from the peak, aren't checked.", "On 23 measured first photoelectron bands of transition metals' compounds (mostly closed shells), G₀W₀ is off by a mean of 0.25 eV (2.6%) and at most 0.7 eV, which passes the limit of 5% that was set beforehand. Their deeper levels aren't checked.", "On 16 measured polarisabilities (of hydrides, halides, three metallocenes and OsO4), ωB97M-V is off by a mean of 0.31 Å³ (3.6%), which passes the limit of 6% that was set beforehand, as do its trends. It had no case like this one, so this counts as unchecked."], "vertical_ionisation_energy_eV": {"ωB97M-V": 8.14, "PBE0-D3(BJ)": 7.97, "r²SCAN-D4": 7.78, "B2GP-PLYP-D3(BJ)": 8.16, "CCSD(T)": 8.26}, "Hartree–Fock_orbitals_[binding_eV,kinetic_eV,electrons]": [[9.4, 41.8, 2, "moved to the ionisation energy"], [10.1, 40.5, 4], [11.0, 39.1, 2], [12.5, 44.9, 2], [13.8, 34.2, 2], [14.1, 49.1, 4], [14.5, 27.5, 2], [14.5, 42.4, 2], [16.2, 34.3, 2], [16.5, 29.6, 2], [17.0, 32.8, 8], [22.3, 40.6, 2], [25.7, 36.9, 2], [29.4, 50.6, 6], [31.9, 47.6, 2], [51.6, 66.2, 6], [82.0, 37.7, 2], [306.0, 436.0, 4], [422.1, 601.9, 8]], "BEB_cross_section_Å²": {"10 eV": 0.344, "12 eV": 1.22, "15 eV": 2.95, "20 eV": 6.91, "30 eV": 12.8, "50 eV": 17.9, "70 eV": 19.1, "100 eV": 18.8, "200 eV": 15.2, "500 eV": 9.05, "1000 eV": 5.52}, "its_peak": {"eV": 78, "Å²": 19.2}, "BEB_rate_coefficient_for_Maxwellian_electrons_m³_per_s": {"kT = 2 eV": {"value": 6.4e-16, "with_the_methods'_highest_and_lowest_ionisation_energies": [6.2e-16, 7.4e-16]}, "kT = 3 eV": {"value": 4.4e-15, "with_the_methods'_highest_and_lowest_ionisation_energies": [4.3e-15, 4.8e-15]}, "kT = 5 eV": {"value": 2.6e-14, "with_the_methods'_highest_and_lowest_ionisation_energies": [2.6e-14, 2.7e-14]}, "kT = 10 eV": {"value": 1.3e-13, "with_the_methods'_highest_and_lowest_ionisation_energies": [1.3e-13, 1.3e-13]}}, "on_G₀W₀'s_levels": {"G₀W₀_levels_[binding_eV,kinetic_eV,electrons,make-up]": [[8.4, 44.2, 2, "67% N 2p"], [8.9, 42.9, 4, "90% N 2p"], [9.7, 42.1, 2, "81% N 2p"], [11.2, 48.6, 2, "44% N 2p, 20% C 2p"], [12.2, 53.3, 4, "68% N 2p"], [12.9, 39.2, 4, "42% N 2p, 26% C 2p"], [13.8, 28.0, 2, "59% C 2p, 38% H 1s"], [15.0, 35.7, 2, "46% C 2p, 30% N 2p"], [15.3, 30.9, 2, "35% N 2p, 32% C 2p"], [15.6, 33.3, 8, "48% N 2p, 28% H 1s"], [19.7, 41.7, 2, "32% H 1s, 22% C 2s"], [22.7, 38.2, 2, "48% C 2s, 31% H 1s"], [25.2, 51.4, 6, "62% N 2s, 30% H 1s"], [27.0, 48.2, 2, "42% N 2s, 27% C 2s"], [43.8, 65.0, 6, "97% Ti 3p", "DFT's"], [69.1, 37.0, 2, "95% Ti 3s", "DFT's"], [280.0, 435.5, 4, "99% C 1s", "DFT's"], [391.0, 601.4, 8, "100% N 1s", "DFT's"]], "BEB_cross_section_Å²": {"10 eV": 0.597, "12 eV": 1.81, "15 eV": 4.25, "20 eV": 9.05, "30 eV": 15.6, "50 eV": 21.0, "70 eV": 22.2, "100 eV": 21.6, "200 eV": 17.3, "500 eV": 10.2, "1000 eV": 6.21}, "its_peak": {"eV": 74, "Å²": 22.2}, "BEB_rate_coefficient_for_Maxwellian_electrons_m³_per_s": {"kT = 2 eV": 9.2e-16, "kT = 3 eV": 6.2e-15, "kT = 5 eV": 3.5e-14, "kT = 10 eV": 1.6e-13}, "agreement": "Its first level, at 8.45 eV, is 4% above ωB97M-V's vertical ionisation energy. Its peak is 16% above that on Hartree–Fock's levels, and its rate at kT = 3 eV is 39% above theirs."}, "in_ωB97M-V": {"dipole_moment_D": 0.41, "mean_polarisability_Å³": 15.7}, "atoms_in_ωB97X-D3(BJ)_Å": "Ti 0.000 0.000 0.000; N 1.583 0.013 -1.064; H 2.523 -0.097 -0.709; H 1.617 0.206 -2.057; N -1.107 1.544 -0.162; H -1.402 2.128 0.609; H -1.423 1.950 -1.033; N -1.031 -1.513 -0.498; H -2.041 -1.542 -0.499; H -0.654 -2.338 -0.946; C 0.260 -1.175 2.787; N 0.510 -0.157 1.791; C 1.308 0.959 2.266; H -0.347 -1.980 2.353; H 1.206 -1.613 3.161; H -0.281 -0.760 3.660; H 1.459 1.698 1.459; H 0.816 1.483 3.108; H 2.308 0.630 2.607", "run_times": ["ωB97X-D3(BJ) relaxations of a neutral species, with its vibrations, and its single points in four functionals and with spin–orbit coupling, and its ions at that structure, its Hartree–Fock orbitals and its dipole in small fields, in PySCF (19 atoms): 981 s on 8 vCPUs (AMD EPYC).", "ωB97X-D3(BJ) single points of a neutral and its cation, with the neutral's Hartree–Fock orbitals and G0W0 levels, in PySCF (19 atoms): 173 s on 8 vCPUs (Intel Xeon)."]}